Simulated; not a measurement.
{"formula": "SrGa2Ge2", "space_group": "Pnma", "property": "relaxed structure and formation energy", "method": {"name": "r²SCAN", "program": "dft", "known_error": "On alloys and other crystals with few anions or none in our tests, it missed measured formation enthalpies by 0.05 eV per atom and volumes by 1.5% on average. Its competing phases and elements may have used any of our builds. Put on one zero, their energies agreed within 0.13 meV per atom in nine of ten, but about one magnetic run in fifty ended in another state."}, "notes": ["A learned potential took the relaxation's first steps, and DFT finished it. No distortion of lower symmetry was looked for, except any that an order of spins or orbitals brings, so the crystal may be unstable against one.", "The hull is built from a list of measured and predicted phases of these elements, in the same method. Most of those were relaxed by a learned potential and then loosely by DFT, which in a few left the potential's cell as it was.", "The states at the Fermi level are averaged over about 0.1 eV.", "A label such as Ga1 counts that element's sites, in the structure's order.", "The formation energy is relative to fcc Sr (ferromagnetic in r²SCAN, unlike the real metal; the moments lower that metal by about 8 meV per Sr atom), α-Ga and diamond Ge."], "values": {"formation_energy_eV_per_atom": -0.408, "energy_above_hull_meV_per_atom": 20, "cohesive_energy_eV_per_atom": 3.45, "band_gap_eV": 0.0, "states_at_fermi_level_per_eV_per_atom": 0.13, "unenhanced_sommerfeld_coefficient_mJ_per_K2_per_mol_of_atoms": 0.32, "density_g_per_cm3": 5.39, "volume_Å3_per_atom": 22.93, "magnetic_order": "none", "dimensions_of_bonding": 3, "is_polar": false, "nearest_neighbours_Å": {"Ga–Ge": 2.47, "Sr–Ge": 3.28}, "neighbours": {"Sr": "7 Ge at 3.28 to 3.63 Å and 9 Ga at 3.29 to 3.87 Å [2 more Ge at 4.13 to 4.14 Å]", "Ga1": "4 Ge (1 at 2.47, 2 at 2.51 and 1 at 2.58 Å), 2 Ga at 3.59 Å and 4 Sr (2 at 3.65 and 2 at 3.67 Å)", "Ga2": "4 Ge (1 at 2.51, 2 at 2.53 and 1 at 2.57 Å), 2 Ga at 3.28 Å and 4 Sr (1 at 3.29, 2 at 3.49 and 1 at 3.87 Å)", "Ge1": "4 Ga (3 at 2.51 and 1 at 2.58 Å) and 3 Sr (1 at 3.28 and 2 at 3.32 Å)", "Ge2": "4 Ga (1 at 2.47, 2 at 2.53 and 1 at 2.57 Å) and 4 Sr (2 at 3.51 and 2 at 3.63 Å) [1 more Sr at 4.13 Å]"}, "shortest_distances_of_other_pairs_Å": {"Ge–Ge": 3.61}, "lowest_mixture_of_other_formulas": [{"formula": "Sr3Ga4Ge6", "space_group": "C2/m", "share_of_atoms": 0.433, "formation_energy_eV_per_atom": -0.468, "structure_is_by_analogy": true}, {"formula": "SrGa2Ge3", "space_group": "Cmc2_1", "share_of_atoms": 0.4, "formation_energy_eV_per_atom": -0.362, "structure_is_by_analogy": true}, {"formula": "SrGa4", "space_group": "I4/mmm", "share_of_atoms": 0.167, "formation_energy_eV_per_atom": -0.479, "structure_is_from": "the Materials Project"}], "energy_above_that_mixture_meV_per_atom": 20}, "structure": {"cell": {"a": 10.046, "b": 4.248, "c": 10.746}, "sites": [["Sr", "4c", 0.2494, 0.25, 0.1716], ["Ga", "4c", 0.0427, 0.25, 0.8715], ["Ga", "4c", 0.1121, 0.25, 0.4494], ["Ge", "4c", 0.3617, 0.25, 0.4582], ["Ge", "4c", 0.4734, 0.25, 0.8493]], "relaxed_in": "r²SCAN", "before_relaxation": {"source": "a calculated one from the Alexandria database", "space_group": "Pnma", "cell": {"a": 10.028, "b": 4.322, "c": 10.9}, "sites": [["Sr", "4c", 0.2486, 0.25, 0.1758], ["Ga", "4c", 0.048, 0.25, 0.8703], ["Ga", "4c", 0.109, 0.25, 0.4531], ["Ge", "4c", 0.3627, 0.25, 0.4617], ["Ge", "4c", 0.4683, 0.25, 0.8474]]}}, "notes_on_the_results": {"notes": ["Another structure of this formula, one built by analogy with a form of SrAl₂Ge₂, in space group P-3m1, lies 17 meV per atom above the crystal.", "No moments survive from a start with parallel spins.", "It has no gap, as the valence and conduction bands overlap, by at least 0.50 eV."]}, "run_times": {"relaxation_and_ground_state": ["The learned potential PET-MAD, first guess at the structure, which DFT may not use (20 atoms): 17 s on 4 vCPUs (AMD EPYC).", "r²SCAN single point, 2 runs (20 atoms): 31 s (84 k-points, light settings) and 38 s (24 k-points, spin-polarised) on 4 vCPUs (Intel Xeon).", "r²SCAN single point, 2 runs (20 atoms): 12 s (216 k-points) and 20 s (84 k-points, spin-polarised, light settings) on 16 vCPUs.", "r²SCAN relaxation (20 atoms, 84 k-points, 5 steps): 20 s on 16 vCPUs (AMD EPYC).", "r²SCAN single point with band energies, 3 runs (20 atoms, 108 k-points): from 17 s (bands at 26 k-points) to 52 s (bands at 29 k-points) on 16 vCPUs, summing to 90 s.", "Together these used 44 vCPU-minutes."]}}